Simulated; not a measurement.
{"formula": "BaBiBS4", "space_group": "C2/m", "property": "point defect", "of": {"defect": "K on Ba's site"}, "method": {"name": "DD-RSH-CAM supercell at one k-point, with the atoms held where r²SCAN left them after a search in PBEsol, and corrected for its size", "program": "VASP 6.6.1, with our DFT code for the band gap and the permittivities, and pydefect 0.10.1 for the correction", "known_error": "Four deep acceptors' levels were 0.4 to 1.2 eV deeper than measured."}, "notes": ["Only the nearest neighbours are listed, so longer bonds may be left out.", "The remaining notes are on the crystal's structure and ground state.", "Without spin–orbit coupling, the gap in r²SCAN of a compound of Pb, Bi or Po can be far wider than the real one, as it is in PbTe and Bi₂Te₃.", "With spin–orbit coupling a gap in r²SCAN is usually too narrow, so it needn't be nearer the real one than the gap without."], "caution": "Some of these results are doubtful; see the notes after them.", "structure": {"cell": {"a": 15.173, "b": 6.269, "c": 7.676, "beta": 101.29}, "sites": [["Ba", "4i", 0.1805, 0, 0.1905], ["Bi", "4i", 0.4515, 0, 0.2419], ["B", "4i", 0.1041, 0, 0.656], ["S", "4i", 0.0348, 0, 0.82], ["S", "4i", 0.3397, 0, 0.9546], ["S", "8j", 0.1395, 0.2477, 0.5708]], "relaxed_in": "r²SCAN", "starting_structure": "a measured one from the Crystallography Open Database"}, "values": {"host_band_gap_eV": 3.26, "stable_charges": null, "transition_levels": [{"charges": "0/-1", "above_valence_band_eV": null, "below_conduction_band_eV": null}]}, "ground_state": {"method": "r²SCAN", "program": "our DFT code", "energy_above_hull_meV_per_atom": 0, "magnetic_order": "none"}, "notes_on_the_results": {"notes": ["Charges from +1 to −1 were calculated, in a supercell of 56 atoms whose images lie 9.9 Å apart. There, at one mean-value k-point, away from Γ, VASP relaxed eight defect structures with PBEsol, and then, with r²SCAN, the best at each charge that the defect held. A relaxation stops, often at its first step in the second functional, once it is predicted to gain under 4 meV more in the first or 8 meV in the second, and that gain is counted. One that runs out of steps may have up to 50 meV left. The size correction (after Kumagai and Oba) uses a static permittivity taken as 8 to over 200 by axis. In our DFT code's perturbation theory with r²SCAN a polar vibration is too near zero in frequency to fix the permittivity, and that vibration is taken as real and very soft.", "VASP then ran DD-RSH-CAM on two of the defect's structures and on the perfect cell, with the atoms held. Those are the states that were stable in r²SCAN or might become so, and the hybrid hasn't tested any other charge. The valence-band top is the perfect cell's highest level, moved by r²SCAN's step from its k-point to the true top, and the gap of 3.3 eV is DD-RSH-CAM's by our DFT code. These values leave out spin–orbit coupling, which narrows the ground state's gap by 0.31 eV. DD-RSH-CAM's share of exact exchange falls from 100% at short range to 17% at long range, which is the inverse of the crystal's electronic permittivity, and is half way between at 0.4 Å.", "The study in r²SCAN has these doubts. A hole traps itself beside it by 0.52 eV, and in the perfect crystal by 0.67 eV, so the defect hardly binds it, and the energy and levels at a charge of 0 aren't counted. The hybrid ran only on its structures, so a level beside a charge of 0 isn't settled here either.", "As the Fermi level rises through the gap, the defect's charge seems to go from 0 to −1. (0/−1) isn't settled, and came out 0.46 eV above the valence-band top and 2.80 eV below the conduction-band bottom. No positive state was found to be stable in the gap (but no starting structure put a second hole into the first one's distortion).", "Counting from the valence-band top, the study from r²SCAN's energies, in HSE06's gap of 2.8 eV, has (0/−1) at 0.52 eV. That puts (0/−1) 2.26 eV below HSE06's conduction-band bottom. That study's energy at a charge of 0 isn't plain r²SCAN's, whose self-interaction tends to spread a carrier. The trapped hole's energy is taken from its orbital, as calculated in the same structure without that carrier. Not all of that study's levels are settled.", "At a charge of −1, it has 9 S at 3.26 to 3.69 Å and 1 B at 3.97 Å, where Ba had 9 S at 3.24 to 3.47 Å and 1 B at 3.97 Å. At a charge of 0, with one unpaired electron and 74% of the atoms' spin on three S, it has 9 S at 3.25 to 3.73 Å, where Ba had 9 S at 3.24 to 3.47 Å.", "With self-interaction taken out, the study in r²SCAN traps a hole 0.52 eV from the valence-band top, at a charge of 0. Methods can differ by half an eV or more on such a carrier, even on one structure."]}, "run_times": {"this_property": ["Our DFT code, r²SCAN DFPT permittivity and Born charges with their ground state (14 atoms, 48 k-points, further k-points of its own for the field's response): 34 s on 16 vCPUs (AMD EPYC).", "Our DFT code, RPA@r²SCAN dielectric matrix at one q-point with its ground state (14 atoms, 3 k-points, 1,493 empty bands, 150 eV screening cutoff): 40 s on 16 vCPUs (AMD EPYC).", "Our DFT code, DD-RSH-CAM single point (14 atoms, 30 k-points): 1.8 min on 16 vCPUs (AMD EPYC).", "Our DFT code, DD-RSH-CAM's screened stand-in single point with band energies (14 atoms, 30 k-points, bands at 5 k-points): 3.0 min on 16 vCPUs (AMD EPYC).", "Our DFT code, r²SCAN single point (14 atoms, 30 k-points): 9 s on 4 vCPUs (AMD EPYC).", "Our DFT code, HSE06 single point with band energies (14 atoms, 30 k-points, bands at 5 k-points): 3.0 min on 16 vCPUs (AMD EPYC).", "Our DFT code, r²SCAN single point with band energies (14 atoms, 64 k-points, bands at 4 k-points): 15 s on 4 vCPUs (AMD EPYC).", "Our DFT code, r²SCAN DFPT Γ-point phonons, permittivity and Born charges with their ground state (14 atoms, 48 k-points, further k-points of its own for the field's response): 59 s on 16 vCPUs (AMD EPYC).", "Our DFT code, r²SCAN DFPT Γ-point phonons with their ground state (14 atoms, 192 k-points): 82 s on 16 vCPUs (AMD EPYC).", "pydefect, finite-size charge corrections, 17 runs: 2 to 5 s each on 4 vCPUs, summing to 59 s.", "Its runs, timed or not, include those on the perfect crystal, and the semilocal search for the defect's structures."]}}